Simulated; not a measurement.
{"formula": "CdAl4Sb4S", "space_group": "R3m", "property": "lattice thermal conductivity", "of": {"temperature_K": 300}, "method": {"name": "the phonons' Boltzmann equation with three-phonon, four-phonon and isotope scattering, and wave-like tunnelling between branches, on forces from r²SCAN+rVV10", "program": "The DFT code, phono3py 4.13 and FourPhonon 1.3, with our own scripts for the force constants", "known_error": "In our test of r²SCAN near 300 K on 44 crystals that are bonded in three dimensions, it lay typically 13% above single crystals' measured values and 50% above polycrystals', and one in ten was off by a factor of 2."}, "notes": ["The crystal is taken as perfectly ordered, and any mixing of its elements on one kind of site, as in a solid solution, would usually lower the conductivity, and greatly if their masses differ widely.", "The conductivity is a mean over directions, for the perfect lattice as it is at 0 K, whether or not that survives to this temperature.", "The force constants were fitted to the forces in 142 randomly displaced supercells, with Born charges found by perturbation theory with r²SCAN.", "The strongest bonds set the cubic forces' share, which says little of a loosely held atom.", "The carriers' medians are weighted by the heat that each mode carries, and that of the free path needn't be the product of the other two. These medians follow whichever modes still carry the heat, so more scattering can raise them.", "Branches are counted from the lowest at each wavevector.", "The phonons' mesh has 867 wavevectors, and a listed mode's share of the heat is that of all its equivalent wavevectors together. The modes nearest Γ also stand for the longer waves that the mesh misses, so their shares, and those of the lowest frequencies, depend on the mesh. The four-phonon rates are sampled at random, so the lifetime and share of a mode that is scattered mostly that way can be far off.", "The grains' walls are taken to scatter every phonon. The values by axis within one grain have the bulk crystal's tunnelling.", "An element's sites are numbered in the order in which the structure lists them.", "Wavevectors q are in the reciprocal axes of the conventional cell.", "The values leave out spin–orbit coupling.", "The remaining notes are on the crystal's structure and ground state.", "Without spin–orbit coupling, a narrow gap in r²SCAN+rVV10 of a compound of Sb, Te, Hg or Tl can be too wide as well as too narrow.", "With spin–orbit coupling a gap in r²SCAN+rVV10 is usually too narrow, so it needn't be nearer the real one than the gap without."], "values": {"conductivity_W_per_m_K": 13, "conductivity_by_axis_W_per_m_K": {"a": 15, "b": 15, "c": 8.1}, "isotopically_pure_conductivity_W_per_m_K": 13, "conductivity_in_100_nm_grains_W_per_m_K": 6.1, "conductivity_by_axis_within_one_100_nm_grain_W_per_m_K": {"a": 7.9, "b": 7.9, "c": 2.4}, "frequency_below_which_heat_is_carried_in_100_nm_grains_cm-1": {"50%": 68, "90%": 110}, "percent_of_heat_by_the_lowest_three_branches_in_100_nm_grains": 25, "lattice_thermal_diffusivity_mm2_per_s": 9.7, "isochoric_heat_capacity_MJ_per_m3_K": 1.33, "heat_carriers": {"median_free_path_nm": 93, "median_speed_km_per_s": 2.2, "median_lifetime_ps": 45, "percent_of_heat_capacity_that_carries_half_the_heat": 2.0}, "frequency_below_which_heat_is_carried_cm-1": {"50%": 52, "90%": 92}, "percent_of_heat_by_frequency_cm-1": {"0 to 20": 13, "20 to 40": 27, "40 to 60": 18, "60 to 80": 24, "80 to 100": 11, "100 to 120": 3, "over 120": 4}, "percent_of_heat_by_branch": {"1": 16, "2": 16, "3": 10, "4": 6, "5": 9, "6": 5, "7 to 30": 38}, "modes_that_carry_the_most_heat": [{"branch": 1, "at": "q = (1/17, 0, 0)", "equivalent_wavevectors": 6, "frequency_cm-1": 12, "speed_km_per_s": 2.4, "lifetime_ps": 580, "percent_of_heat": 4.3}, {"branch": 3, "at": "q = (1/17, 0, 0)", "equivalent_wavevectors": 6, "frequency_cm-1": 25, "speed_km_per_s": 4.7, "lifetime_ps": 150, "percent_of_heat": 4.1}, {"branch": 2, "at": "q = (1/17, 0, 0)", "equivalent_wavevectors": 6, "frequency_cm-1": 14, "speed_km_per_s": 2.6, "lifetime_ps": 460, "percent_of_heat": 3.9}, {"branch": 5, "at": "q = (0, 0, 1)", "equivalent_wavevectors": 2, "frequency_cm-1": 32, "speed_km_per_s": 4.9, "lifetime_ps": 160, "percent_of_heat": 2.3}, {"branch": 1, "at": "q = (1/17, 0, 1)", "equivalent_wavevectors": 6, "frequency_cm-1": 22, "speed_km_per_s": 2.6, "lifetime_ps": 230, "percent_of_heat": 2.0}, {"branch": 2, "at": "q = (0, 1/17, 1)", "equivalent_wavevectors": 6, "frequency_cm-1": 24, "speed_km_per_s": 2.7, "lifetime_ps": 140, "percent_of_heat": 1.5}, {"branch": 1, "at": "q = (0, 1/17, 1)", "equivalent_wavevectors": 6, "frequency_cm-1": 17, "speed_km_per_s": 2.0, "lifetime_ps": 280, "percent_of_heat": 1.5}, {"branch": 2, "at": "q = (1/17, 1/17, 1)", "equivalent_wavevectors": 12, "frequency_cm-1": 28, "speed_km_per_s": 2.4, "lifetime_ps": 120, "percent_of_heat": 1.4}], "heat_capacity_weighted_anharmonic_linewidth_percent_of_frequency": 0.64, "cubic_forces_at_classical_thermal_displacements_percent_of_harmonic": 18, "four_phonon_percent_of_heat_carrying_phonons_scattering": 21, "tunnelling_percent_of_conductivity": 0}, "structure": {"cell": {"a": 4.325, "c": 52.529}, "sites": [["Cd", "3a", 0, 0, 0], ["Al", "3a", 0, 0, 0.1961], ["Al", "3a", 0, 0, 0.3936], ["Al", "3a", 0, 0, 0.5973], ["Al", "3a", 0, 0, 0.7948], ["Sb", "3a", 0, 0, 0.1452], ["Sb", "3a", 0, 0, 0.5465], ["Sb", "3a", 0, 0, 0.744], ["Sb", "3a", 0, 0, 0.9475], ["S", "3a", 0, 0, 0.3504]], "relaxed_in": "r²SCAN+rVV10", "starting_structure": "a calculated one, made by putting other elements into a structure from the Materials Project or the Crystallography Open Database and relaxing it with the learned potential PET-OMat"}, "ground_state": {"method": "r²SCAN+rVV10", "program": "dft", "energy_above_hull_meV_per_atom": 16, "magnetic_order": "none"}, "notes_on_the_results": {"notes": ["The conductivity would be 32% higher without four-phonon scattering, and unchanged in the relaxation-time approximation.", "Our own correction for the longest sound waves, which phono3py's mesh samples poorly, gives 10% of the conductivity.", "By the fitted force constants, the lowest optical mode at Γ is 33 cm⁻¹, moving the atoms mostly perpendicular to c, with 54% of its kinetic energy on Sb (22% on Sb4 and 16% on Sb2), 28% on Cd and 12% on Al; and the lowest mode of the waves that double the cell, at q = (0, 0, 3/2), is 20 cm⁻¹, moving the atoms mostly perpendicular to c, with 73% of its kinetic energy on Sb (26% on Sb1 and 20% on Sb2) and 16% on Al. Under 40 cm⁻¹ the fit can be off by tens of cm⁻¹, and can hide a weak instability.", "A separate calculation of its harmonic spectrum, by frozen waves, found no imaginary mode at its own wavevectors."]}, "run_times": {"this_property": ["Drawing of randomly displaced supercells: 1 s on 4 vCPUs (AMD EPYC).", "r²SCAN+rVV10 single point, 146 runs: from 7 s (30 atoms, 8 k-points) to 32 s (50 atoms, 24 k-points) on 16 vCPUs (AMD EPYC), summing to 27 min.", "r²SCAN DFPT permittivity and Born charges with their ground state (10 atoms, 100 k-points, 200-point k-mesh for the density and further k-points of its own for the field's response): 58 s on 16 vCPUs (AMD EPYC).", "phono3py and FourPhonon, phonon Boltzmann transport with three-phonon scattering and randomly sampled four-phonon processes, after a fit of force constants to given forces (10 atoms, 867 three-phonon q-points): 2.9 min on 16 vCPUs (AMD EPYC).", "Together these used 8.2 vCPU-hours."]}}